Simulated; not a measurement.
{"formula": "RhH", "space_group": "Fm-3m", "property": "relaxed structure and formation energy", "method": {"name": "r²SCAN", "program": "dft", "known_error": "On compounds other than oxides and halides in our tests, it missed measured formation enthalpies by 0.06 eV per atom and volumes by 1.6% on average. Its competing phases and elements may have used one too. Put on one zero, their energies agreed within 0.13 meV per atom in nine of ten, but about one magnetic run in fifty ended in another state."}, "notes": ["A learned potential took the relaxation's first steps, and DFT finished it. No distortion of lower symmetry was looked for, except any that an order of spins or orbitals brings, so the crystal may be unstable against one.", "The hull is built from a list of measured and predicted phases of these elements, in the same method. Most of those were relaxed by a learned potential and then loosely by DFT, which in a few left the potential's cell as it was.", "In our tests the cohesive energies of 22 transition metals missed by 0.4 eV per atom on average, and a compound carries its elements' errors in proportion.", "The states at the Fermi level are averaged over about 0.1 eV.", "The formation energy leaves out zero-point energy, which matters with so much hydrogen.", "The formation energy is relative to fcc Rh and H₂ molecules.", "Our list of phases has no other structure of this formula, so none was compared.", "The calculation leaves out spin–orbit coupling, which is strong on Rh, and can change or remove the moments, and with them the order and any gap.", "r²SCAN can give a metal moments that are too large, or that the real one lacks, and can choose the wrong order."], "structure": {"cell": {"a": 4.02}, "sites": [["Rh", "4a", 0, 0, 0], ["H", "4b", 0.5, 0.5, 0.5]], "relaxed_in": "r²SCAN", "before_relaxation": {"source": "a calculated one from the Materials Project", "space_group": "Fm-3m", "cell": {"a": 4.025}, "sites": [["Rh", "4a", 0, 0, 0], ["H", "4b", 0.5, 0.5, 0.5]]}}, "values": {"formation_energy_eV_per_atom": 0.052, "energy_above_hull_meV_per_atom": 73, "cohesive_energy_eV_per_atom": 3.84, "band_gap_eV": 0.0, "states_at_fermi_level_per_eV_per_atom": 0.5, "unenhanced_sommerfeld_coefficient_mJ_per_K2_per_mol_of_atoms": 1.18, "density_g_per_cm3": 10.63, "volume_Å3_per_atom": 8.12, "magnetic_order": "ferromagnetic", "kind_of_order_is_decided_in_this_method": true, "net_moment_μB_per_formula_unit": 0.72, "dimensions_of_bonding": 3, "is_polar": false, "nearest_neighbours_Å": {"Rh–H": 2.01}, "neighbours": {"Rh": "6 H at 2.01 Å and 12 Rh at 2.84 Å [RhH₆ octahedron]", "H": "6 Rh at 2.01 Å"}, "lowest_mixture_of_other_formulas": [{"formula": "Rh3H8", "space_group": "I4/mmm", "share_of_atoms": 0.688, "formation_energy_eV_per_atom": -0.03, "structure_is_from": "our own calculations"}, {"formula": "Rh", "share_of_atoms": 0.312}], "energy_above_that_mixture_meV_per_atom": 73}, "notes_on_the_results": {"notes": ["Through its 6 H, Rh shares edges with 12 Rh, and corners with 6 Rh (Rh–H–Rh 180°).", "The relaxed crystal is itself among the listed phases, one from the Materials Project, and the Materials Project or the COD lists a sample in its space group."]}, "run_times": {"relaxation_and_ground_state": ["r²SCAN single point, 10 runs: from 5 s (2 atoms, 8×8×8 k-mesh, spin-polarised) to 13 s (8 atoms, 1,728 k-points, spin-polarised, light settings) on 4 vCPUs (AMD EPYC), summing to 77 s.", "r²SCAN single point (8 atoms, 1,728 k-points, spin-polarised, light settings): 7 s on 16 vCPUs (AMD EPYC).", "r²SCAN relaxation, 4 runs (2 atoms): from 6 s (5,488 k-points, 6 steps) to 13 s (23×23×23 k-mesh, 5 steps) on 4 vCPUs (AMD EPYC), summing to 38 s.", "r²SCAN single point with band energies (2 atoms, 23×23×23 k-mesh, bands at 376 k-points, spin-polarised): 11 s on 4 vCPUs (AMD EPYC).", "Together these used 10 vCPU-minutes."]}}